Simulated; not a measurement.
{"material": "amorphous Y₂O₃ on monolayer MoS₂", "family": "amorphous insulators on monolayer channels", "design": {"channel": "MoS2", "host": "Y", "guest": null, "share": 0.3, "nitrogen": 0}, "what": "one periodic stack of partly crystallised Y₂O₃ and monolayer MoS₂, with two interfaces", "formula": "Mo12Y44H8O70S24", "method": "A stack is periodic, with one perfect trigonal prismatic sheet of 12 formula units between the two faces of a film of the insulator. The film was melted and quenched alone by the learned potential PET-MAD, with every mass set to 25 u, and four hydrogens on each face, which extra anions balance (two H₂O in an oxide). Restraints kept it within 21 Å, the anions apart, and each hydrogen on an anion near its face. That potential, with D3's dispersion, laid the sheet on the film and set the stack's height. Then r²SCAN+rVV10 relaxed its atoms for up to about eight steps at Γ, and r²SCAN at one other k-point lined up the sheet and the film's middle by the potentials at their atoms. The insulator's edges are medians over 6 cells of the glass alone, which PET-MAD quenched and r²SCAN relaxed. They are from PBE0 with 1/ε∞ of exact exchange, in one snapshot of PET-MAD's zero-point and 300 K vibrations. The sheet is cut from the 2H crystal, as r²SCAN+rVV10 relaxes that. Its edges are the free sheet's in HSE06, each moved as spin–orbit coupling moves r²SCAN's. The code is our DFT code, but for the crystal, the spin–orbit shifts and the glass's ε∞, which are VASP's.", "check_against_measurements": {"summary": "This method failed its check, against 20 barriers for holes by photoemission on MoS₂ and WS₂ of one or more layers. A change of insulator was 1.31 eV off (root mean square), where 0.5 was allowed and predicting no change gives 1.28. The values were 1.0 eV off, and the worst, one each of TiO₂ and ZnO, 2.5 eV. Three changes of channel on silica were 0.95 eV off, against 0.57. Six conduction edges by internal photoemission were from 0.4 eV too low to 1.4 eV too high. These figures are from before hydrogen was tethered to the anions in the melt. The channel's gap, which the barrier for electrons subtracts, is unchecked, as are the density, the permittivity and the bonds.", "properties": {}}, "caveats": ["The barriers rest on the dipoles of the film's faces, which the potential and the assumed amount of hydrogen set, and the standard errors leave that out. The potential feels no long-range field, and nothing keeps a film unpolarised. So a stack's barriers are for the film's middle, between faces whose own can differ by 2 eV. An insulator that is grown on a sheet may meet it quite differently, and its screening of the sheet's gap isn't included.", "A stack has a gap if r²SCAN gives it over 0.3 eV at its one k-point. The others are averaged in, and the mean is unsound if they are the majority.", "By our own rule, a cell is partly crystallised if its cations' strongest Bragg peak is over half a perfect crystal's. Glassy ones have 0.15 to 0.4 of it, and some lie between.", "The hybrid's gaps of these glasses can miss those of real films by about 2 eV either way. Silica's is 9.9 eV against a measured 8.9 (Afanas'ev and Stesmans, 2000).", "The quick quench leaves defects in some films, such as molecules of water, or silicon with under four anions."], "caution": "Some of these results are doubtful; see the notes after them.", "this_stack": {"electron_barrier_ev": 3.204, "hole_barrier_ev": 0.172, "r2scan_gap_at_one_k_point_ev": 1.036}, "mean_of_all_stacks": {"electron_barrier_ev": 3.442, "hole_barrier_ev": -0.067, "percent_with_a_gap": 93.75}, "partly_crystallised": true, "strongest_bragg_peak_of_the_cations": 0.563, "closest_pair_across_without_hydrogen": {"atoms": "S–O", "angstrom": 2.68}, "hydrogens_on_no_anion": 0, "oxygens_with_two_or_more_hydrogens": 0, "quench_ps": 14.1, "structure_from_learned_potential": {"lattice_angstrom": [[11.0, 0.0, 0.0], [-5.5, 9.526, 0.0], [0.0, 0.0, 26.371]], "sites_fractional": [["Mo", 0.1481, 0.6511, 0.0602], ["S", 0.8168, 0.3217, 0.9998], ["S", 0.8158, 0.318, 0.1179], ["Mo", 0.3157, 0.9876, 0.058], ["S", 0.9807, 0.6528, 0.0032], ["S", 0.9824, 0.6552, 0.1188], ["Mo", 0.1501, 0.1553, 0.0574], ["S", 0.8164, 0.82, 0.9999], ["S", 0.8154, 0.8212, 0.118], ["Mo", 0.3162, 0.487, 0.0583], ["S", 0.9827, 0.1546, 0.9991], ["S", 0.9845, 0.1543, 0.117], ["Mo", 0.4851, 0.8198, 0.0578], ["S", 0.1492, 0.488, 1.0], ["S", 0.1501, 0.4854, 0.1181], ["Mo", 0.4825, 0.3212, 0.0582], ["S", 0.1489, 0.9857, 0.9989], ["S", 0.1508, 0.9914, 0.1168], ["Mo", 0.6495, 0.6536, 0.0588], ["S", 0.3171, 0.3219, 0.9989], ["S", 0.3154, 0.3203, 0.1169], ["Mo", 0.8179, 0.9875, 0.0585], ["S", 0.4837, 0.6531, 0.9992], ["S", 0.483, 0.654, 0.1173], ["Mo", 0.6506, 0.1534, 0.0579], ["S", 0.313, 0.8164, 0.0012], ["S", 0.3188, 0.8217, 0.1169], ["Mo", 0.8139, 0.4852, 0.0601], ["S", 0.4833, 0.1543, 0.9994], ["S", 0.483, 0.1534, 0.1162], ["Mo", 0.9823, 0.8221, 0.0594], ["S", 0.6507, 0.4877, 0.0001], ["S", 0.6472, 0.4869, 0.1182], ["Mo", 0.9834, 0.3204, 0.0587], ["S", 0.6522, 0.987, 0.9991], ["S", 0.6507, 0.9871, 0.1169], ["Y", 0.7739, 0.4226, 0.7196], ["Y", 0.1522, 0.2646, 0.4132], ["O", 0.8108, 0.6072, 0.3241], ["Y", 0.9743, 0.8531, 0.5314], ["O", 0.3243, 0.0812, 0.6001], ["O", 0.9405, 0.8033, 0.4484], ["O", 0.2794, 0.5975, 0.6187], ["O", 0.7578, 0.1176, 0.5509], ["O", 0.4908, 0.5247, 0.7801], ["O", 0.2632, 0.4584, 0.4682], ["O", 0.5913, 0.69, 0.621], ["Y", 0.3447, 0.3296, 0.7395], ["O", 0.5422, 0.7258, 0.495], ["O", 0.2354, 0.9941, 0.835], ["Y", 0.6893, 0.8829, 0.5578], ["O", 0.5442, 0.2192, 0.4814], ["O", 0.5098, 0.2194, 0.2358], ["Y", 0.0808, 0.5135, 0.4677], ["O", 0.135, 0.186, 0.7757], ["O", 0.6107, 0.4749, 0.4321], ["Y", 0.7871, 0.1951, 0.6298], ["Y", 0.281, 0.8577, 0.5721], ["O", 0.4648, 0.8028, 0.7374], ["Y", 0.3031, 0.3916, 0.2993], ["O", 0.8306, 0.1134, 0.8136], ["O", 0.6654, 0.1801, 0.6988], ["Y", 0.3181, 0.0294, 0.2714], ["O", 0.9283, 0.8056, 0.8373], ["O", 0.0949, 0.2909, 0.3359], ["O", 0.6547, 0.0225, 0.4349], ["O", 0.2742, 0.5892, 0.2893], ["Y", 0.4519, 0.138, 0.6696], ["O", 0.3778, 0.9688, 0.4006], ["Y", 0.1553, 0.9288, 0.416], ["O", 0.4184, 0.7352, 0.3963], ["Y", 0.6536, 0.4476, 0.5094], ["Y", 0.9982, 0.6217, 0.8122], ["O", 0.9673, 0.2598, 0.4544], ["Y", 0.9804, 0.7359, 0.2681], ["Y", 0.8446, 0.61, 0.4071], ["O", 0.2691, 0.3122, 0.6616], ["O", 0.9455, 0.4307, 0.7702], ["O", 0.1346, 0.1298, 0.5464], ["O", 0.0012, 0.4123, 0.5438], ["Y", 0.6865, 0.0047, 0.7475], ["O", 0.4606, 0.4168, 0.549], ["Y", 0.3355, 0.1679, 0.5232], ["Y", 0.3398, 0.9138, 0.7646], ["O", 0.6969, 0.9652, 0.6596], ["O", 0.4287, 0.9203, 0.2991], ["O", 0.2607, 0.7486, 0.8242], ["O", 0.0536, 0.653, 0.8952], ["O", 0.0244, 0.0337, 0.3859], ["Y", 0.0687, 0.7595, 0.6755], ["Y", 0.4812, 0.5842, 0.4244], ["Y", 0.7008, 0.6897, 0.8019], ["O", 0.5469, 0.3629, 0.6897], ["Y", 0.2648, 0.8579, 0.8916], ["O", 0.938, 0.4365, 0.6584], ["Y", 0.9123, 0.5233, 0.5853], ["O", 0.8859, 0.8609, 0.2684], ["Y", 0.1422, 0.4218, 0.665], ["O", 0.6902, 0.3534, 0.5887], ["O", 0.2688, 0.1584, 0.4409], ["Y", 0.6353, 0.9868, 0.865], ["O", 0.176, 0.8585, 0.2204], ["Y", 0.3639, 0.577, 0.5435], ["O", 0.2204, 0.459, 0.7431], ["Y", 0.1247, 0.1076, 0.6296], ["O", 0.5999, 0.243, 0.3423], ["O", 0.5439, 0.0267, 0.8008], ["Y", 0.4744, 0.2587, 0.4048], ["O", 0.2206, 0.9332, 0.5032], ["Y", 0.9965, 0.0733, 0.309], ["O", 0.3224, 0.1009, 0.7335], ["O", 0.3699, 0.3879, 0.3756], ["Y", 0.4327, 0.8598, 0.4619], ["O", 0.8619, 0.9702, 0.501], ["O", 0.4712, 0.9618, 0.9129], ["O", 0.2579, 0.6918, 0.5097], ["Y", 0.3711, 0.6294, 0.799], ["O", 0.146, 0.8626, 0.3245], ["Y", 0.2659, 0.746, 0.346], ["O", 0.192, 0.4596, 0.8526], ["Y", 0.6544, 0.4093, 0.2823], ["O", 0.6929, 0.724, 0.3897], ["O", 0.582, 0.7801, 0.8401], ["O", 0.0987, 0.7869, 0.7555], ["O", 0.82, 0.6188, 0.6651], ["Y", 0.5927, 0.0341, 0.3523], ["Y", 0.4595, 0.7834, 0.6549], ["Y", 0.9865, 0.1969, 0.5355], ["O", 0.088, 0.6642, 0.4056], ["O", 0.0335, 0.933, 0.6854], ["Y", 0.0351, 0.3063, 0.7991], ["O", 0.8426, 0.4533, 0.4665], ["O", 0.9973, 0.2184, 0.625], ["O", 0.7573, 0.9752, 0.335], ["Y", 0.5995, 0.4921, 0.6223], ["O", 0.7891, 0.5565, 0.7825], ["O", 0.3119, 0.8738, 0.6669], ["O", 0.5384, 0.5219, 0.2816], ["Y", 0.7491, 0.2177, 0.4797], ["Y", 0.8128, 0.9331, 0.4216], ["Y", 0.6908, 0.7389, 0.3094], ["O", 0.0637, 0.7516, 0.5915], ["O", 0.896, 0.9258, 0.5967], ["O", 0.2236, 0.1651, 0.2823], ["Y", 0.7994, 0.8224, 0.6666], ["O", 0.4844, 0.8694, 0.5731], ["O", 0.8009, 0.8667, 0.7486], ["Y", 0.0532, 0.9669, 0.7711], ["O", 0.8477, 0.5147, 0.2335], ["O", 0.7971, 0.6334, 0.5499], ["H", 0.859, 0.4797, 0.2015], ["H", 0.5086, 0.2258, 0.1993], ["H", 0.1945, 0.8493, 0.1855], ["H", 0.3153, 0.6447, 0.2592], ["H", 0.2962, 0.0939, 0.8374], ["H", 0.9536, 0.8416, 0.8711], ["H", 0.9858, 0.6168, 0.9221], ["H", 0.1824, 0.4814, 0.8871]]}, "structure_after_r2scan": {"lattice_angstrom": [[11.0, 0.0, 0.0], [-5.5, 9.526, 0.0], [0.0, 0.0, 26.371]], "sites_fractional": [["Mo", 0.1145, 0.6132, 0.0588], ["S", 0.7808, 0.2806, 0.9998], ["S", 0.7809, 0.279, 0.1185], ["Mo", 0.2812, 0.9477, 0.058], ["S", 0.9447, 0.6118, 0.0015], ["S", 0.9491, 0.615, 0.118], ["Mo", 0.1152, 0.1148, 0.058], ["S", 0.781, 0.7809, 0.9998], ["S", 0.7816, 0.7805, 0.1187], ["Mo", 0.2816, 0.448, 0.0585], ["S", 0.9469, 0.114, 0.9995], ["S", 0.9496, 0.1149, 0.118], ["Mo", 0.4501, 0.7816, 0.058], ["S", 0.1144, 0.4473, 0.9992], ["S", 0.115, 0.4473, 0.1181], ["Mo", 0.4476, 0.2802, 0.0592], ["S", 0.1138, 0.9468, 0.9986], ["S", 0.1152, 0.9493, 0.1171], ["Mo", 0.615, 0.6139, 0.0591], ["S", 0.2826, 0.2816, 0.9992], ["S", 0.2806, 0.2808, 0.1179], ["Mo", 0.7816, 0.9473, 0.0596], ["S", 0.4494, 0.614, 0.9991], ["S", 0.4481, 0.6145, 0.1178], ["Mo", 0.6143, 0.1127, 0.0587], ["S", 0.2816, 0.7797, 0.9993], ["S", 0.2828, 0.7811, 0.1169], ["Mo", 0.7796, 0.4458, 0.0598], ["S", 0.449, 0.1146, 0.9992], ["S", 0.4465, 0.1116, 0.1176], ["Mo", 0.9479, 0.7814, 0.059], ["S", 0.6146, 0.4467, 0.0001], ["S", 0.6136, 0.4469, 0.1188], ["Mo", 0.9481, 0.2809, 0.0588], ["S", 0.617, 0.9482, 0.9992], ["S", 0.6143, 0.9467, 0.1183], ["Y", 0.7819, 0.4332, 0.7191], ["Y", 0.1647, 0.2785, 0.4133], ["O", 0.8221, 0.6204, 0.3249], ["Y", 0.9827, 0.8638, 0.5321], ["O", 0.331, 0.0893, 0.6003], ["O", 0.9563, 0.8162, 0.4492], ["O", 0.2905, 0.6109, 0.6181], ["O", 0.7704, 0.1299, 0.5509], ["O", 0.4991, 0.5339, 0.78], ["O", 0.2755, 0.4696, 0.468], ["O", 0.6004, 0.7016, 0.6198], ["Y", 0.3535, 0.3399, 0.7379], ["O", 0.5504, 0.7376, 0.4953], ["O", 0.2433, 0.0062, 0.8339], ["Y", 0.6976, 0.8924, 0.5573], ["O", 0.5559, 0.2317, 0.48], ["O", 0.5168, 0.2387, 0.2337], ["Y", 0.0933, 0.5237, 0.4684], ["O", 0.1434, 0.1964, 0.7752], ["O", 0.6249, 0.4881, 0.4315], ["Y", 0.7959, 0.2043, 0.6298], ["Y", 0.2901, 0.866, 0.5725], ["O", 0.4741, 0.8124, 0.7371], ["Y", 0.3149, 0.4054, 0.2993], ["O", 0.836, 0.1241, 0.8135], ["O", 0.6729, 0.1896, 0.6993], ["Y", 0.333, 0.0456, 0.2744], ["O", 0.9365, 0.8158, 0.8369], ["O", 0.1078, 0.3057, 0.3358], ["O", 0.6647, 0.0348, 0.4349], ["O", 0.2891, 0.6038, 0.29], ["Y", 0.4619, 0.1507, 0.6685], ["O", 0.3876, 0.9768, 0.3991], ["Y", 0.1681, 0.9444, 0.4163], ["O", 0.4319, 0.7503, 0.3966], ["Y", 0.663, 0.4584, 0.5095], ["Y", 0.0064, 0.6332, 0.8116], ["O", 0.9779, 0.2705, 0.4552], ["Y", 0.9956, 0.7511, 0.2713], ["Y", 0.8586, 0.6232, 0.4085], ["O", 0.2778, 0.3224, 0.6601], ["O", 0.9547, 0.4429, 0.7705], ["O", 0.1417, 0.1312, 0.5457], ["O", 0.0222, 0.4253, 0.5453], ["Y", 0.6923, 0.0133, 0.7471], ["O", 0.4701, 0.4264, 0.5485], ["Y", 0.3471, 0.1773, 0.5233], ["Y", 0.346, 0.9217, 0.7612], ["O", 0.7061, 0.9752, 0.6604], ["O", 0.4383, 0.9292, 0.2982], ["O", 0.269, 0.7573, 0.8226], ["O", 0.0694, 0.6719, 0.896], ["O", 0.0353, 0.0484, 0.3864], ["Y", 0.0729, 0.7644, 0.6748], ["Y", 0.4942, 0.599, 0.4248], ["Y", 0.709, 0.6997, 0.8007], ["O", 0.5559, 0.374, 0.689], ["Y", 0.2797, 0.8714, 0.8875], ["O", 0.9473, 0.4479, 0.6576], ["Y", 0.9232, 0.5315, 0.5835], ["O", 0.9007, 0.8744, 0.2692], ["Y", 0.1512, 0.4324, 0.6631], ["O", 0.7006, 0.363, 0.5875], ["O", 0.2812, 0.1719, 0.4408], ["Y", 0.6447, 0.9956, 0.8637], ["O", 0.1898, 0.875, 0.221], ["Y", 0.3729, 0.585, 0.5432], ["O", 0.2289, 0.4678, 0.7418], ["Y", 0.1347, 0.1157, 0.6294], ["O", 0.5989, 0.2471, 0.3395], ["O", 0.545, 0.0303, 0.8026], ["Y", 0.4854, 0.273, 0.4045], ["O", 0.2455, 0.9461, 0.5014], ["Y", 0.0079, 0.0876, 0.3094], ["O", 0.3311, 0.1121, 0.7326], ["O", 0.3825, 0.4018, 0.3754], ["Y", 0.4402, 0.8739, 0.4633], ["O", 0.8701, 0.9788, 0.5011], ["O", 0.4805, 0.9621, 0.9173], ["O", 0.2693, 0.7019, 0.5098], ["Y", 0.3787, 0.638, 0.7972], ["O", 0.1596, 0.8806, 0.3266], ["Y", 0.2765, 0.7581, 0.3479], ["O", 0.1944, 0.4722, 0.8519], ["Y", 0.666, 0.423, 0.2832], ["O", 0.707, 0.738, 0.3906], ["O", 0.5907, 0.7907, 0.8388], ["O", 0.1068, 0.7963, 0.7547], ["O", 0.8275, 0.6287, 0.6649], ["Y", 0.5992, 0.0403, 0.3529], ["Y", 0.4699, 0.7952, 0.6541], ["Y", 0.9979, 0.2057, 0.5361], ["O", 0.0964, 0.6705, 0.4047], ["O", 0.0412, 0.9407, 0.6849], ["Y", 0.043, 0.3162, 0.7978], ["O", 0.857, 0.4671, 0.4697], ["O", 0.0056, 0.2264, 0.625], ["O", 0.7677, 0.9857, 0.335], ["Y", 0.6123, 0.5052, 0.6214], ["O", 0.7985, 0.5685, 0.7819], ["O", 0.3202, 0.8834, 0.6678], ["O", 0.5514, 0.536, 0.2814], ["Y", 0.759, 0.2285, 0.4802], ["Y", 0.8235, 0.9482, 0.4219], ["Y", 0.705, 0.7519, 0.3105], ["O", 0.0711, 0.7609, 0.5908], ["O", 0.9046, 0.9373, 0.5967], ["O", 0.2344, 0.1784, 0.2823], ["Y", 0.808, 0.8337, 0.6662], ["O", 0.4969, 0.8873, 0.5739], ["O", 0.8099, 0.879, 0.7484], ["Y", 0.0603, 0.977, 0.7695], ["O", 0.8616, 0.5299, 0.2352], ["O", 0.8038, 0.644, 0.5508], ["H", 0.8778, 0.4938, 0.2043], ["H", 0.4921, 0.2602, 0.2013], ["H", 0.2283, 0.8402, 0.196], ["H", 0.3484, 0.6713, 0.2648], ["H", 0.3061, 0.1061, 0.8323], ["H", 0.9668, 0.8588, 0.8696], ["H", 0.9998, 0.6421, 0.9223], ["H", 0.1765, 0.5135, 0.8809]]}, "definitions": "The barrier for holes is the channel's valence edge less the insulator's, and that for electrons is the insulator's conduction edge less the channel's. By our own rule, the glass's valence edge passes over one filled level for every 20 anions, which in oxides usually puts it 0.2 to 0.7 eV under the highest, and with nitrogen can put it further. Its conduction edge passes over up to as many empty levels that are spread over fewer than ten atoms.", "notes_on_the_results": {"caveats": ["Half or more of this design's stacks partly crystallised, so its mean barriers aren't those of a wholly amorphous insulator."]}, "run_times": ["r²SCAN and HSE06 on the channel in our DFT code, 2 runs (3 to 12 atoms): 8 to 30 s each on 16 vCPUs (AMD EPYC, Intel Xeon).", "melt, quench and vibrations of the glass with PET-MAD, 6 runs (100 atoms): 794 to 1,457 s each on 4 vCPUs (AMD EPYC, Intel Xeon).", "r²SCAN relaxation of the glass in our DFT code, 6 runs (100 atoms): 71 to 793 s each on 16 vCPUs (AMD EPYC, Intel Xeon).", "levels of the glass in our DFT code, once with HSE06 and twice with dielectric-dependent PBE0, 6 runs (100 atoms): 268 to 374 s each on 16 vCPUs (AMD EPYC, Intel Xeon).", "melt and quench of the film with PET-MAD, 16 runs (122 atoms): 1,244 to 1,571 s each on 4 vCPUs (AMD EPYC).", "relaxation of the sheet on the film with PET-MAD and D3, 16 runs (158 atoms): 456 to 550 s each on 4 vCPUs (AMD EPYC).", "r²SCAN+rVV10 relaxation of the stack in our DFT code, 16 runs (158 atoms): 63 to 151 s each on 16 vCPUs (AMD EPYC)."]}